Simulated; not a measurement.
{"formula": "Co2InBr8", "space_group": "C2/m", "property": "magnetic ground state among collinear orders", "method": {"name": "r²SCAN+U+rVV10 (U = 2.3 eV on Co)", "program": "dft", "known_error": "On oxides and halides with a U in our tests, it told rightly whether a magnet has a net moment or is an antiferromagnet in 158 of 184, missed measured ordered moments by 0.3 μB on average, and gave an order to 10 of 11 that really have none. Its competing phases and elements may have used any of our builds. Put on one zero, their energies agreed within 0.13 meV per atom in nine of ten, but about one magnetic run in fifty ended in another state."}, "notes": ["The moments are spins alone, and a site's is that within a sphere whose radius is about 0.4 of its atom's shortest bond.", "A label such as Br1 counts that element's sites, in the structure's order.", "In our tests on five chlorides and bromides, the gap in r²SCAN with a U was up to 1.5 eV too narrow."], "caution": "Some of these results are doubtful; see the notes after them.", "structure": {"cell": {"a": 13.932, "b": 7.251, "c": 6.431, "beta": 92.6}, "sites": [["Co", "4i", 0.169, 0, 0.609], ["In", "2a", 0, 0, 0], ["Br", "4i", 0.1723, 0, 0.2376], ["Br", "4i", 0.3298, 0, 0.7265], ["Br", "8j", 0.0773, 0.2502, 0.756]], "relaxed_in": "r²SCAN+U+rVV10 (U = 2.3 eV on Co)", "starting_structure": "a calculated one from the Alexandria database"}, "values": {"magnetic_order": "antiferromagnetic", "kind_of_order_is_decided_in_this_method": true, "net_moment_μB_per_formula_unit": 0.0, "site_moments_μB": {"Co": [2.6, -2.6], "Br1": [0.11, -0.11], "Br2": [0.17, -0.17], "Br3": [0.04, -0.04]}, "list_of_orders": [{"order": "spins opposed in half of the Co–Co pairs at 4.51 Å, all at 4.85 Å and none at 6.45 Å", "energy_meV_per_magnetic_atom": -11.0}, {"order": "spins opposed in half of the Co–Co pairs at 4.51 Å, none at 4.85 Å and none at 6.45 Å", "energy_meV_per_magnetic_atom": -10.6}, {"order": "the ground state's order (spins opposed in half of the Co–Co pairs at 4.51 Å, none at 4.85 Å and all at 6.45 Å)", "energy_meV_per_magnetic_atom": -5.5}, {"order": "spins opposed in half of the Co–Co pairs at 4.51 Å, all at 4.85 Å and all at 6.45 Å", "energy_meV_per_magnetic_atom": -4.7}, {"order": "spins opposed in all of the Co–Co pairs at 4.51 Å, all at 4.85 Å and all at 6.45 Å", "energy_meV_per_magnetic_atom": -0.3}, {"order": "parallel spins", "energy_meV_per_magnetic_atom": 0}]}, "ground_state": {"method": "r²SCAN+U+rVV10", "program": "dft", "energy_above_hull_meV_per_atom": 117}, "notes_on_the_results": {"notes": ["By their coarse meshes of k-points, the list's energies can be several meV off.", "The crystal's relaxation moved far from the starting structure.", "Spins are opposed in half of the Co–Co pairs at 4.53 Å and in none at 4.85 Å. The spins form alternating (1 1 −1) layers, 4.6 Å apart.", "This is the lowest state found from 18 collinear starts. The list's distances and energies, per Co, are from rougher runs with fewer k-points, on the structure relaxed from parallel spins. With the two compared states relaxed and with the full k-points, this state lies 15.3 meV per Co below parallel spins. The order that is lowest in the list ends 0.3 meV per Co above this one. The list leaves out further states, from −3.4 up.", "In its magnetic order, a distortion strains the crystal by up to 0.7% and shifts atoms by up to 0.06 Å, which is averaged out in the structure that is given.", "The electrons with a U may settle in several states, and this is the lowest that a search found in this cell."]}}